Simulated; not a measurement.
{"formula": "Ca2CmSbO6", "space_group": "Pc", "property": "Mössbauer parameters", "of": {"nucleus": "121Sb"}, "method": {"name": "r²SCAN", "program": "dft", "known_error": "In our tests its isomer shifts missed 16 measured ones by 0.5 mm/s on average, and its quadrupole couplings missed 83 measured ones of various elements, three of them Sb's, by 10% in the median."}, "notes": ["The parameters are for atoms at rest. Velocities are for the γ ray of 37.13 keV. The coupling is eQVzz, for the ground level's tabulated quadrupole moment Q of −543 mb (Stone, IAEA, INDC(NDS)-0833, 2021).", "The hyperfine field rests on the calculated magnetic order, leaves out its orbital and dipolar parts, and isn't given as a value. At Sb in Pd₂MnSb it was 15% too large (Phys. Rev. C 13, OSTI 7362589).", "The isomer shift is against InSb, from the density at the nucleus by a straight line that is fitted to the measured shifts of 16 sites. In our tests that line put InSb itself at +0.47 mm/s, and not at zero. How well it ranks similar crystals hasn't been tested.", "Spin–orbit coupling is left out, which can move the gradients at and beside Cm and Sb. In our tests it moved some heavy elements' by next to nothing, and Bi's in Bi₂Se₃ by over half.", "The gradients are those of the magnetic state, whose order, uneven filling of the orbitals or slight distortion can give a site a gradient or an asymmetry that the structure's symmetry forbids.", "The remaining notes are on the crystal's structure and ground state.", "Nearly all the compounds of Cm from which the hull is built are copies of like elements' compounds, so a missing competing phase is likelier than usual.", "The gap in r²SCAN is typically 20 to 30% too narrow, by our tests.", "With spin–orbit coupling a gap in r²SCAN is usually too narrow, so it needn't be nearer the real one than the gap without.", "r²SCAN can choose the wrong magnetic order, or give one to a crystal that really has none."], "caution": "The crystal's structure or ground state is in some doubt; see the notes after the results.", "values": {"sites": {"Sb": {"isomer_shift_mm_per_s": 8.19, "quadrupole_coupling_mm_per_s": 1.25, "Vzz_1e21_V_per_m2": -2.85, "asymmetry": 0.55, "Vzz_axis": "towards a neighbouring O", "contact_hyperfine_field_T": null}}}, "structure": {"cell": {"a": 5.604, "b": 5.873, "c": 9.849, "beta": 124.44}, "sites": [["Ca", "2a", 0, 0.1963, 0], ["Ca", "2a", 0.2313, 0.2462, 0.7479], ["Cm", "2a", 0.4589, 0.309, 0.4937], ["Sb", "2a", 0.7312, 0.2475, 0.247], ["O", "2a", 0.0779, 0.0717, 0.3045], ["O", "2a", 0.3923, 0.4305, 0.1942], ["O", "2a", 0.4946, 0.0374, 0.6771], ["O", "2a", 0.6198, 0.3042, 0.0186], ["O", "2a", 0.8355, 0.1931, 0.4757], ["O", "2a", 0.9812, 0.4734, 0.8197]], "relaxed_in": "r²SCAN", "starting_structure": "a guess, made by putting other elements into another crystal's structure, with its cell estimated from like compounds, by learned potentials and a fit to DFT's volumes"}, "ground_state": {"method": "r²SCAN", "program": "dft", "energy_above_hull_meV_per_atom": 0, "magnetic_order": "ferromagnetic", "kind_of_order_is_decided_in_this_method": false}, "notes_on_the_results": {"notes": ["At Sb the calculation gives a contact hyperfine field of +8.7 T, counted as positive along the crystal's net spin moment.", "By Löwdin's projections, Sb's valence shell holds 0.96 s and 1.80 p electrons, of which the p orbital along the axis of Vzz holds 0.60 electrons, and the two across it 0.60 each on average. These counts move charge from anions to cations, so they compare only between sites with like neighbours, and to about 0.03 electron. In our tests an imbalance of under 0.2 electron followed the gradient poorly. In a few test crystals an s electron was worth about −19 mm/s of shift, and a p electron +1.", "The remaining notes are on the crystal's structure and ground state.", "The magnetic order is undecided, since the lowest states are too close to rank with confidence.", "The gap depends on the order: in r²SCAN and on the same k-points, another state, with opposed spins and no net moment, has a gap that is 0.12 eV wider."]}, "run_times": {"this_property": ["r²SCAN single point with electric field gradients (20 atoms, 150 k-points, spin-polarised): 90 s on 16 vCPUs (Intel Xeon).", "r²SCAN single point (20 atoms, 150 k-points, spin-polarised): 1.7 min on 16 vCPUs (Intel Xeon).", "Together these used 51 vCPU-minutes."]}}